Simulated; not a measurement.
{"formula": "Mg2TaNi3Sb3", "space_group": "Cc", "property": "spin–orbit splittings at the band edges", "method": {"name": "r²SCAN with spin–orbit coupling", "program": "dft", "known_error": "In our tests on 11 semiconductors with no atom heavier than tellurium, r²SCAN's split-off energies were typically 5% under the measured ones (in Carrier and Wei, arXiv:cond-mat/0403409), while its gaps are usually too narrow, and its spin splittings have had only one test against measurement (Sakano et al., arXiv:1205.3005)."}, "notes": ["The bands, and so the gap, were made self-consistent with spin–orbit coupling, with no atom moved.", "Coordinates of k are in the reciprocal axes of the conventional cell."], "caution": "The crystal's structure or ground state is in some doubt; see the notes after the results.", "structure": {"cell": {"a": 7.358, "b": 12.73, "c": 7.341, "beta": 109.46}, "sites": [["Mg", "4a", 0, 0.0835, 0], ["Mg", "4a", 0.0051, 0.2508, 0.5004], ["Ta", "4a", 0.0059, 0.4171, 0.0037], ["Ni", "4a", 0.3619, 0.4162, 0.121], ["Ni", "4a", 0.385, 0.2411, 0.6212], ["Ni", "4a", 0.3891, 0.0757, 0.1377], ["Sb", "4a", 0.2471, 0.0838, 0.7544], ["Sb", "4a", 0.2551, 0.2476, 0.2505], ["Sb", "4a", 0.2581, 0.4132, 0.7491]], "relaxed_in": "r²SCAN", "starting_structure": "a calculated one from the Open Quantum Materials Database"}, "values": {"r²SCAN_gap_without_the_coupling_eV": 0.49, "r²SCAN_gap_with_the_coupling_eV": 0.47, "valence_top_at": "near k = (0, 0, 0.04)", "conduction_bottom_at": "near k = (0.67, 0, −0.31)", "valence_spin_splitting_meV": 32, "valence_spin_splitting_coefficient_α_eV_Å": 0.45, "conduction_spin_splitting_meV": 11}, "ground_state": {"method": "r²SCAN", "program": "dft", "energy_above_hull_meV_per_atom": 0, "magnetic_order": "none"}, "notes_on_the_results": {"notes": ["Without the coupling, the valence edge at Γ has three levels within 123 meV. With it, the second pair of levels there lies 72 meV lower than the first, and the third 142 meV lower. The closest fit to one threefold level has a split-off energy of 58 meV. That doesn't count as a value, since unrelated levels can fit an energy so far under their spread by chance.", "Without the coupling, the conduction edge isn't a threefold level that lies clear of the other bands, so it gets no split-off energy.", "Spins at the valence edge: the band's two branches lie 32 meV apart. The edge lies 0.038 Å⁻¹ from Γ, where time reversal makes them meet, and 7.1 meV higher than the band there. Near Γ they part by 2αk, with a linear coefficient α of 0.45 eV Å along [1 0 2], 0.35 along [0 1 0], and next to nothing at right angles to both. The spins turn the opposite way to k as k goes round the point, in Dresselhaus's pattern. Their component along any one axis makes up at most 64% of their squared length, with each direction of k weighted by its splitting squared. Rashba's pattern makes up 4% of the spins' squared length, with the same weights.", "Spins at the conduction edge: the band's two branches lie 11 meV apart, with their spins along [0 1 0]. The edge is a valley away from the k-points at which time reversal makes them meet, so it has no linear coefficient. Of such points the band comes nearest to the edge at the zone-boundary point k = (0, 1, 0), 16 meV higher, near which its branches part by 2αk, with α of 0.12 eV Å along [1 0 1], 0.09 along [0 1 0], and next to nothing at right angles to both.", "The remaining notes are on the crystal's structure and ground state.", "Without spin–orbit coupling, a narrow gap in r²SCAN of a compound of Sb, Te, Hg or Tl can be too wide as well as too narrow."]}, "run_times": {"this_property": ["r²SCAN+SOC single point with band energies (18 atoms, 60 k-points, with a search for the band edges over many further k-points): 2.8 min on 16 vCPUs (AMD EPYC)."]}}